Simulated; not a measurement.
{"formula": "K3B6O10Br", "space_group": "R3m", "property": "an insulator's optical gap, which is its quasiparticle gap less the exciton's binding", "method": {"name": "G₀W₀ with the Bethe–Salpeter equation, starting from the crystal as relaxed in r²SCAN", "program": "dft", "as_run": ["Optical gap by G₀W₀ and the Bethe–Salpeter equation, in the DFT code, from r²SCAN's states on its structure from r²SCAN. Spin–orbit coupling, phonons and the ions' screening are left out."], "by_quantity": ["optical gap: G₀W₀ and the Bethe–Salpeter equation, for the lowest exciton, which may be dark or indirect"], "in_general": "The lowest singlet exciton's binding energy is taken off G₀W₀'s gap from r²SCAN, which copper can make 1 eV too low. Spin–orbit coupling, phonons and the ions' screening are left out. The result missed 45 measured optical gaps above 3 eV by 0.4 eV on average, against HSE06's 0.8. It was 0.3 eV too high in d⁰ and f⁰ oxides under 5 eV, probably partly because our basis is incomplete, and averaged 0.3 too low above 5 eV. The DFT code calculates the quasiparticle levels and solves the equation. Our own scripts extrapolate both in k-points and basis, subtract the binding from the gap, and use the Wannier–Mott formula for an exciton that is too wide.", "caveats": ["No parameter was fitted to measurement, but r²SCAN is G₀W₀'s usual start here because it came nearest to measured gaps in tests, which may have included this crystal."]}, "notes": ["Optical gap by G₀W₀ and the Bethe–Salpeter equation, in the DFT code, from r²SCAN's states on its structure from r²SCAN. Spin–orbit coupling, phonons and the ions' screening are left out."], "structure": {"cell": {"a": 10.114, "c": 8.859}, "sites": [["K", "9b", 0.1527, 0.8473, 0], ["B", "9b", 0.1501, 0.8499, 0.5538], ["B", "9b", 0.2461, 0.7539, 0.3359], ["O", "3a", 0, 0, 0.6624], ["O", "9b", 0.2222, 0.7778, 0.4928], ["O", "18c", 0.1002, 0.4328, 0.2572], ["Br", "3a", 0, 0, 0.2205]], "relaxed_in": "r²SCAN", "starting_structure": "a measured one from the Crystallography Open Database"}, "values": {"optical_gap_by_G₀W₀_and_the_Bethe–Salpeter_equation_in_eV": 7.31, "energy_of_the_lowest_direct_exciton_by_G₀W₀_and_the_Bethe–Salpeter_equation_in_eV": 7.31, "excess_of_the_least_direct_gap_over_the_band_gap_by_G₀W₀_before_the_exciton_in_eV": 0, "binding_energy_of_the_exciton_that_the_optical_gap_counts_in_eV": 1.26, "band_gap_by_G₀W₀_before_the_exciton_in_eV": 8.57, "is_found_to_have_a_dark_or_weak_lowest_exciton_with_no_bright_line_within_0.4_eV_(counted_as_no_if_its_brightness_isn't_calculated)": false}, "notes_on_the_results": {"notes": ["Band gap by G₀W₀: 8.57 eV, direct, at Γ. Other k-points, in another valley or along a flat band, lie so near an edge in energy that whether the gap is direct is too close to tell. Taken at face value, the valence band is 0.02 eV lower at a point near k = (0.25, 0.25, 0) than at Γ. Here k is in the reciprocal axes of the conventional cell.", "On r²SCAN's bands, all moved by one shift, the equation binds the lowest singlet exciton by 1.36 eV below the least direct gap, with an electronic permittivity of 2.31 in the random-phase approximation, after numerical corrections to the 1.28 and 1.28 eV that meshes of 54 and 125 k-points give. On G₀W₀'s own levels, by a run on a coarse mesh, that becomes 1.26 eV.", "The lowest singlet is bright.", "Optical gap: 7.31 eV, with a numerical error of about 0.11 eV."], "on_the_method": {"uncertainty_of_the_calculation": {"optical gap": "0.11 eV"}}}, "run_times": {"this_calculation": ["G₀W₀@r²SCAN quasiparticle energies with their ground state, 4 runs (20 atoms): from 10 s (4 k-points, 650 bands, 100 eV screening cutoff) to 33 s (16 k-points, 650 bands, 100 eV screening cutoff) on 4 vCPUs (AMD EPYC), summing to 89 s.", "G₀W₀@r²SCAN quasiparticle energies with their ground state, 2 runs (20 atoms): 18 s (32 k-points, 650 bands, 100 eV screening cutoff) and 20 s (4 k-points, 2,551 bands, 260 eV screening cutoff) on 16 vCPUs (AMD EPYC).", "r²SCAN single point with band energies, 2 runs (20 atoms): 8 s (54 k-points, bands at 4 k-points) and 17 s (160 k-points, bands at 12 k-points) on 4 vCPUs (AMD EPYC).", "r²SCAN single point with band energies (20 atoms, 160 k-points, bands at 53 k-points): 8 s on 16 vCPUs (AMD EPYC).", "r²SCAN DFPT permittivity and Born charges with their ground state (20 atoms, 54 k-points): 26 s on 16 vCPUs (AMD EPYC).", "BSE@r²SCAN singlet and triplet excitons with their ground state and RPA screening, 5 runs (20 atoms): from 13 s (3×3×3 k-mesh, 19 valence and 8 conduction bands, 210 empty bands in the screening, 50 eV screening cutoff) to 4.1 min (3×3×3 k-mesh, 33 valence and 26 conduction bands, 685 empty bands in the screening, 110 eV screening cutoff) on 16 vCPUs, summing to 10 min.", "BSE@G₀W₀@r²SCAN singlet exciton with its quasiparticle energies and ground state (20 atoms, 54 k-points, 19 valence and 8 conduction bands, 594 empty bands in the screening, 100 eV screening cutoff): 11 min on 16 vCPUs (AMD EPYC).", "Together these used 6.1 vCPU-hours."]}}